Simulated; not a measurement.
{"formula": "Pt9AuAl2", "space_group": "P4/mmm", "property": "orbital make-up of the electronic states", "method": {"name": "r²SCAN, with Löwdin's projections of the states", "program": "our DFT code", "known_error": "In our tests on 61 crystals, our DFT code and VASP agreed within 0.05 eV on a centre and 1 point on a share nine times in ten, but another choice of orbitals often changes a share by 10 to 60% of itself, and typically moves a centre by 0.1 eV, or by 0.3 for an early metal's d and 0.7 for a metal's p."}, "notes": ["Our DFT code projects the states on free atoms' orbitals, made orthogonal by Löwdin's method, and our own script averages over energy, so counts and shares are approximate.", "A shell's centre is the mean energy of the middle 80% of its filled states, over all its element's atoms, and its marks are the means around their 10% and 90% points. Its count includes its share of the bonds, so a formally empty shell has one too.", "Energies are from the Fermi level, and states are counted down to −12 eV, or −17 for Al 3p. A shell may have gaps between its marks, so its centre is a mean and needn't be a level. Weight in a distant band can pull a mark far out, and the centre too.", "Densities of states are of both spins, and are converged to about 5%, except beside narrow peaks and in dips. Those at the Fermi level are averaged over about 0.1 eV, so beside a steep edge they take in its tail.", "The rest of the states lies in shells that aren't named, such as most elements' outer s, or in no orbital, as between the atoms. Most metals' empty p shells aren't projected on, so their neighbours' counts and shares take in part of that weight.", "These states are calculated without spin–orbit coupling, which would split Au 5d and Pt 5d."], "structure": {"cell": {"a": 3.909, "c": 11.854}, "sites": [["Pt", "1a", 0, 0, 0], ["Pt", "2e", 0, 0.5, 0.5], ["Pt", "2g", 0, 0, 0.3394], ["Pt", "4i", 0, 0.5, 0.1772], ["Au", "1c", 0.5, 0.5, 0], ["Al", "2h", 0.5, 0.5, 0.3312]], "relaxed_in": "r²SCAN", "starting_structure": "a calculated one from the Alexandria database"}, "values": {"filled_shells": {"Pt 5d": {"electrons_per_atom": 9.0, "centre_eV": -3.45, "lower_mark_eV": -6.2, "upper_mark_eV": -1.0}, "Au 5d": {"electrons_per_atom": 9.6, "centre_eV": -4.37, "lower_mark_eV": -6.3, "upper_mark_eV": -1.4}, "Al 3p": {"electrons_per_atom": 2.1, "centre_eV": -5.09, "lower_mark_eV": -8.0, "upper_mark_eV": -1.7}}, "states_at_the_fermi_level_per_eV_per_atom": 0.88, "mean_states_per_eV_per_atom_in_ranges_from_the_fermi_level": {"−1.5 to 0 eV": 0.96, "−0.3 to 0 eV": 0.87, "0 to 0.3 eV": 0.71, "0 to 1.5 eV": 0.33}, "shares_at_the_fermi_level_percent": {"Pt 5d": 81, "Au 5d": 4, "Al 3p": 2, "the rest": 13}, "states_at_the_fermi_level_per_eV_per_atom_of_its_element": {"Pt 5d": 0.94, "Au 5d": 0.41, "Al 3p": 0.11}}, "ground_state": {"method": "r²SCAN", "program": "our DFT code", "energy_above_hull_meV_per_atom": 38, "magnetic_order": "none"}, "notes_on_the_results": {"notes": ["Within 1.5 eV of the Fermi level the density of states, per eV and atom and averaged over about 0.1 eV, is highest (1.41) at the lower end of that range. Within 1.5 eV of the Fermi level it is lowest (0.11) at +1.25 eV."]}, "run_times": {"this_property": ["Our DFT code, r²SCAN single point with density of states (12 atoms, 243 k-points, 1,734-point k-mesh for the density of states): 14 s on 16 vCPUs (AMD EPYC)."]}}